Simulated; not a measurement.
{"formula": "Na3B7O12", "space_group": "P-1", "property": "band gap", "method": {"name": "HSE06, without phonons or spin–orbit coupling, but for the values that name the coupling", "program": "dft"}, "notes": ["HSE06's band edges were sought on its k-mesh, at points where the ground state's bands lie at or near their edges, and where its own levels pointed to a narrower gap. So a place that symmetry doesn't fix is usually taken from those bands, and is only rough.", "Coordinates of k are in the reciprocal axes of the conventional cell."], "values": {"band_gap_eV": 6.72, "gap_type": "indirect", "valence_top_at": "near k = (0.23, 0.31, −0.42)", "conduction_bottom_at": "Γ", "least_direct_gap_eV": 6.8, "least_direct_gap_at": "Γ", "band_gap_with_spin_orbit_eV": 6.72}, "structure": {"cell": {"a": 6.649, "b": 8.226, "c": 8.867, "alpha": 95.55, "beta": 100.54, "gamma": 99.5}, "sites": [["Na", "2i", 0.0514, 0.0811, 0.2882], ["Na", "2i", 0.2659, 0.2293, 0.9786], ["Na", "2i", 0.4322, 0.268, 0.6638], ["B", "2i", 0.0989, 0.731, 0.2463], ["B", "2i", 0.1586, 0.4504, 0.2936], ["B", "2i", 0.1881, 0.4947, 0.725], ["B", "2i", 0.2729, 0.8708, 0.0487], ["B", "2i", 0.2886, 0.8468, 0.527], ["B", "2i", 0.4021, 0.9538, 0.8086], ["B", "2i", 0.4888, 0.3052, 0.3061], ["O", "2i", 0.045, 0.5946, 0.6839], ["O", "2i", 0.0994, 0.8154, 0.1067], ["O", "2i", 0.1242, 0.3375, 0.7595], ["O", "2i", 0.1735, 0.8572, 0.3846], ["O", "2i", 0.219, 0.5979, 0.2433], ["O", "2i", 0.2396, 0.9221, 0.9052], ["O", "2i", 0.2756, 0.3315, 0.3165], ["O", "2i", 0.2837, 0.9614, 0.65], ["O", "2i", 0.3946, 0.5411, 0.7325], ["O", "2i", 0.4122, 0.7305, 0.5431], ["O", "2i", 0.4638, 0.1655, 0.1883], ["O", "2i", 0.4706, 0.8771, 0.1342]], "relaxed_in": "r²SCAN", "starting_structure": "a measured one from the Crystallography Open Database"}, "ground_state": {"method": "r²SCAN", "program": "dft", "energy_above_hull_meV_per_atom": 0, "band_gap_eV": 5.54, "magnetic_order": "none"}, "notes_on_the_results": {"notes": ["Spin–orbit coupling doesn't change the gap in r²SCAN on this structure, and so is taken not to change HSE06's."], "on_the_method": {"known_error": "In our tests on 19 crystals other than halides to which it gave over 6 eV, HSE06 missed the measured gap, mostly an edge of absorption, by 0.65 eV on average, and was usually too narrow."}}, "run_times": {"this_property": ["HSE06 single point with band energies (44 atoms, 12 k-points, bands at 7 k-points): 53 s on 16 vCPUs (AMD EPYC).", "r²SCAN+SOC single point with band energies (44 atoms, 24 k-points, with a search for the band edges over many further k-points): 31 s on 16 vCPUs (AMD EPYC).", "Together these used 22 vCPU-minutes.", "Of these, the runs added for a study of the band edges with spin–orbit coupling (methods run: r²SCAN+SOC) used 8.3 vCPU-minutes.", "A calculation may also rest on runs that weren't added for it."]}}